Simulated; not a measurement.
{"formula": "Pb2(HF2)(PF6)F2", "space_group": "P-1", "property": "relaxed structure and formation energy", "method": {"name": "r²SCAN+rVV10", "program": "dft", "known_error": "On layered crystals in our tests, it missed measured formation enthalpies by 0.08 eV per atom and volumes by 1.9% on average; but in 131 F-rich crystals, r²SCAN+rVV10, mostly without a U, made every volume smaller than the measured one, by 6% on average. Its competing phases and elements may have used any of our builds. Put on one zero, their energies agreed within 0.13 meV per atom in nine of ten, but about one magnetic run in fifty ended in another state."}, "notes": ["The values with spin–orbit coupling rest on a further run, with no atom moved. All the others leave it out. In our tests on four compounds of Pb, formation energies lay 0.12 eV per atom below measured enthalpies on average without the coupling, and 0.03 below with it.", "The hull is built from a list of measured and predicted phases of these elements, in the same method. Most of those were relaxed by a learned potential and then loosely by DFT, which in a few left the potential's cell as it was.", "Without spin–orbit coupling, which lowers free atoms of Tl, Pb, Bi and Po, the cohesive energy is too high.", "A label such as F1 counts that element's sites, in the structure's order.", "The formation energy is relative to fcc Pb, black P (measured enthalpies usually start from red P or else from white P, which lies higher), H₂ molecules and F₂ molecules.", "Our list of phases has no other structure of this formula, so none was compared.", "Without spin–orbit coupling, the gap in r²SCAN+rVV10 of a halide of Tl or Pb is typically about 10% too narrow.", "With spin–orbit coupling a gap in r²SCAN+rVV10 is usually too narrow, so it needn't be nearer the real one than the gap without."], "caution": "Some of these results are doubtful; see the notes after them.", "structure": {"cell": {"a": 4.527, "b": 4.704, "c": 8.717, "alpha": 86.41, "beta": 76.56, "gamma": 81.91}, "sites": [["Pb", "2i", 0.3289, 0.5304, 0.3093], ["P", "1a", 0, 0, 0], ["H", "1f", 0.5, 0, 0.5], ["F", "2i", 0.073, 0.1007, 0.1599], ["F", "2i", 0.1565, 0.2634, 0.9011], ["F", "2i", 0.2126, 0.5209, 0.5842], ["F", "2i", 0.3253, 0.797, 0.963], ["F", "2i", 0.392, 0.0253, 0.3936]], "relaxed_in": "r²SCAN+rVV10", "before_relaxation": {"source": "a calculated one from the Materials Project", "space_group": "P-1", "cell": {"a": 4.658, "b": 4.843, "c": 8.93, "alpha": 86.18, "beta": 76.64, "gamma": 81.79}, "sites": [["Pb", "2i", 0.3249, 0.5319, 0.3143], ["P", "1a", 0, 0, 0], ["H", "1f", 0.5, 0, 0.5], ["F", "2i", 0.0666, 0.0966, 0.1598], ["F", "2i", 0.1562, 0.2593, 0.9038], ["F", "2i", 0.2111, 0.5213, 0.5854], ["F", "2i", 0.3201, 0.7993, 0.9656], ["F", "2i", 0.388, 0.0272, 0.3966]]}}, "values": {"formation_energy_eV_per_atom": -2.631, "energy_above_hull_meV_per_atom": 0, "cohesive_energy_eV_per_atom": 4.13, "band_gap_eV": 6.05, "gap_is_direct": true, "least_direct_gap_eV": 6.05, "density_g_per_cm3": 5.91, "volume_Å3_per_atom": 12.76, "magnetic_order": "none", "formation_energy_with_spin_orbit_eV_per_atom": -2.577, "band_gap_with_spin_orbit_eV": 5.39, "least_direct_gap_with_spin_orbit_eV": 5.54, "dimensions_of_bonding": 2, "is_polar": false, "nearest_neighbours_Å": {"H–F": 1.14, "P–F": 1.61, "Pb–F": 2.33}, "neighbours": {"Pb": "8 F at 2.33 to 2.97 Å [2 more F at 3.10 to 3.19 Å]", "P": "6 F (2 at 1.61 and 4 at 1.62 Å)", "H": "2 F at 1.14 Å (180° apart)", "F1": "1 P at 1.62 Å", "F2 and F4": "1 P at 1.61 to 1.62 Å and 1 Pb at 2.86 to 2.92 Å (P–F–Pb 134 to 149°)", "F3": "3 Pb (1 at 2.33, 1 at 2.44 and 1 at 2.45 Å)", "F5": "1 H at 1.14 Å and 2 Pb at 2.44 and 2.56 Å (Pb–F–Pb 140°)"}, "shortest_distances_of_other_pairs_Å": {"Pb–Pb": 3.94}, "lowest_mixture_of_other_formulas": [{"formula": "Pb(PF6)F", "space_group": "P-1", "share_of_atoms": 0.643, "formation_energy_eV_per_atom": -2.822, "structure_is_by_analogy": true}, {"formula": "PbHF3", "space_group": "P2_1/m", "share_of_atoms": 0.357, "formation_energy_eV_per_atom": -2.261, "structure_is_from": "OQMD"}], "energy_above_that_mixture_meV_per_atom": -10}, "notes_on_the_results": {"notes": ["A learned potential took the relaxation's first steps, and DFT finished it. Its relaxation looked for no distortion of lower symmetry, except any that an order of spins or orbitals brings. A separate calculation of its harmonic phonons, in the same method, gave an imaginary mode. That may mean that the crystal would distort at 0 K. These values are for the structure as given.", "Through its 8 F, Pb shares edges with 2 Pb, and corners with 4 Pb and 3 P. Through its 6 F, P shares corners with 6 Pb.", "The strongest bonds, judged by their lengths, form layers and separate PF₆ groups, and the shortest contact between those is F–F at 2.74 Å.", "No moments survive from a start with parallel spins.", "The band gap is direct, at the zone-boundary point k = (0, 0.5, 0). Here k is in the reciprocal axes of the conventional cell."]}, "run_times": {"relaxation_and_ground_state": ["r²SCAN+rVV10 single point (14 atoms, 50 k-points, spin-polarised): 7 s on 16 vCPUs (AMD EPYC).", "r²SCAN+rVV10 single point (14 atoms, 40 k-points): 9 s on 4 vCPUs (AMD EPYC).", "r²SCAN+rVV10 relaxation, 2 runs (14 atoms): 11 s (50 k-points, 9 steps) and 11 s (240 k-points, 2 steps) on 16 vCPUs (AMD EPYC).", "r²SCAN+rVV10 single point with band energies, 2 runs (14 atoms, 60 k-points): 6 s (bands at 39 k-points) and 11 s (bands at 209 k-points) on 16 vCPUs (AMD EPYC).", "r²SCAN+rVV10 single point with band energies (14 atoms, 60 k-points, bands at 15 k-points): 9 s on 4 vCPUs (AMD EPYC).", "r²SCAN+rVV10+SOC single point with band energies, 2 runs (14 atoms, 40 k-points): 10 s (with a search for the band edges over many further k-points) and 11 s (bands at 12 k-points) on 16 vCPUs (AMD EPYC).", "Together these used 19 vCPU-minutes."]}}